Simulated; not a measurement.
{"formula": "Ag2Zn7Al2", "space_group": "C2/m", "property": "electric field gradients and quadrupole couplings", "method": {"name": "r²SCAN", "program": "dft", "known_error": "In our tests on 74 crystals, 83 quadrupole couplings of various elements lay typically 10% from the measured ones, and within 25% four times in five, though small ones can be far off."}, "notes": ["The gradients are for atoms at rest. Vzz is the tensor's principal value of largest size. A coupling is the size of eQVzz/h, for the isotope's tabulated quadrupole moment Q (Stone, IAEA, INDC(NDS)-0833, 2021). A site's number counts its element's sites in the structure's order."], "caution": "Some of these results are doubtful; see the notes after them.", "structure": {"cell": {"a": 6.542, "b": 8.333, "c": 6.555, "beta": 104.27}, "sites": [["Ag", "4i", 0.3945, 0, 0.1899], ["Zn", "2a", 0, 0, 0], ["Zn", "4i", 0.2024, 0, 0.5385], ["Zn", "8j", 0.1758, 0.2751, 0.1598], ["Al", "4h", 0, 0.274, 0.5]], "relaxed_in": "r²SCAN", "starting_structure": "a calculated one from the Alexandria database"}, "values": {"sites": {"Ag": {"Vzz_1e21_V_per_m2": 3.55, "asymmetry": 0.07}, "Zn1": {"Vzz_1e21_V_per_m2": 8.95, "asymmetry": 0.12, "isotope": "67Zn", "quadrupole_coupling_size_MHz": 26.4, "highest_NQR_line_MHz": 7.9}, "Zn2": {"Vzz_1e21_V_per_m2": 3.84, "asymmetry": 0.35, "isotope": "67Zn", "quadrupole_coupling_size_MHz": 11.3, "highest_NQR_line_MHz": 3.32}, "Zn3": {"Vzz_1e21_V_per_m2": 3.76, "asymmetry": 0.77, "isotope": "67Zn", "quadrupole_coupling_size_MHz": 11.1, "highest_NQR_line_MHz": 3.04}, "Al": {"Vzz_1e21_V_per_m2": 1.43, "asymmetry": 0.02, "Vzz_axis": "at 65° to its shortest bond (to Zn)", "isotope": "27Al", "quadrupole_coupling_size_MHz": 5.06, "highest_NQR_line_MHz": 1.52}}}, "ground_state": {"method": "r²SCAN", "program": "dft", "energy_above_hull_meV_per_atom": 68, "magnetic_order": "none"}, "notes_on_the_results": {"notes": ["By Löwdin's projections, Al's p orbital along the axis of Vzz holds 0.94 electrons, and the two across it 1.13 each on average. These counts move charge from anions to cations, so they compare only between sites with like neighbours, and to about 0.03 electron. In our tests an imbalance of under 0.2 electron followed the gradient poorly.", "At Ag, Zn1, Zn2 and Zn3, a coarser mesh of k-points may change the gradient by up to a quarter, or by 0.04 × 10²¹ V/m² where it is small."]}, "run_times": {"this_property": ["r²SCAN single point with electric field gradients, 2 runs (11 atoms): 15 s (480 k-points) and 26 s (1,024 k-points) on 16 vCPUs (AMD EPYC).", "r²SCAN single point (11 atoms, 480 k-points): 18 s on 16 vCPUs (AMD EPYC).", "Together these used 16 vCPU-minutes."]}}